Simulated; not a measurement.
{"formula": "ScZr2Rh", "space_group": "I4/mmm", "property": "orbital make-up of the electronic states", "method": {"name": "r²SCAN, with Löwdin's projections of the states", "program": "our DFT code", "known_error": "In our tests on 61 crystals, our DFT code and VASP agreed within 0.05 eV on a centre and 1 point on a share nine times in ten, but another choice of orbitals often changes a share by 10 to 60% of itself, and typically moves a centre by 0.1 eV, or by 0.3 for an early metal's d and 0.7 for a metal's p."}, "notes": ["Our DFT code projects the states on free atoms' orbitals, made orthogonal by Löwdin's method, and our own script averages over energy, so counts and shares are approximate.", "A shell's centre is the mean energy of the middle 80% of its filled states, over all its element's atoms, and its marks are the means around their 10% and 90% points. Its count includes its share of the bonds, so a formally empty shell has one too.", "Energies are from the Fermi level, and states are counted down to −12 eV, or −17 for Sc 3d and Zr 4d. A shell may have gaps between its marks, so its centre is a mean and needn't be a level. Weight in a distant band can pull a mark far out, and the centre too.", "Densities of states are of both spins, and are converged to about 5%, except beside narrow peaks and in dips. Those at the Fermi level are averaged over about 0.1 eV, so beside a steep edge they take in its tail.", "The rest of the states lies in shells that aren't named, such as most elements' outer s, or in no orbital, as between the atoms. Most metals' empty p shells aren't projected on, so their neighbours' counts and shares take in part of that weight.", "The d shell of Sc is wide enough to take in part of the neighbours' states, so its weight in the filled states and at the Fermi level can be too high."], "structure": {"cell": {"a": 4.655, "c": 14.889}, "sites": [["Sc", "4e", 0, 0, 0.146], ["Zr", "4c", 0, 0.5, 0], ["Zr", "4e", 0, 0, 0.3591], ["Rh", "4d", 0, 0.5, 0.25]], "relaxed_in": "r²SCAN", "starting_structure": "a calculated one from the Alexandria database"}, "values": {"filled_shells": {"Sc 3d": {"electrons_per_atom": 1.7, "centre_eV": -1.8, "lower_mark_eV": -3.7, "upper_mark_eV": -0.2}, "Zr 4d": {"electrons_per_atom": 3.1, "centre_eV": -1.44, "lower_mark_eV": -3.4, "upper_mark_eV": -0.2}, "Rh 4d": {"electrons_per_atom": 8.4, "centre_eV": -2.94, "lower_mark_eV": -3.9, "upper_mark_eV": -1.5}}, "states_at_the_fermi_level_per_eV_per_atom": 1.17, "mean_states_per_eV_per_atom_in_ranges_from_the_fermi_level": {"−1.5 to 0 eV": 1.01, "−0.3 to 0 eV": 1.2, "0 to 0.3 eV": 1.0, "0 to 1.5 eV": 0.92}, "shares_at_the_fermi_level_percent": {"Zr 4d": 55, "Sc 3d": 18, "Rh 4d": 13, "the rest": 14}, "states_at_the_fermi_level_per_eV_per_atom_of_its_element": {"Sc 3d": 0.82, "Zr 4d": 1.29, "Rh 4d": 0.62}}, "ground_state": {"method": "r²SCAN", "program": "our DFT code", "energy_above_hull_meV_per_atom": 96, "magnetic_order": "none"}, "notes_on_the_results": {"notes": ["Within 1.5 eV of the Fermi level the density of states, per eV and atom and averaged over about 0.1 eV, is highest (1.69) at the upper end of that range. Within 1.5 eV of the Fermi level it is lowest (0.59) at the lower end of that range."]}, "run_times": {"this_property": ["Our DFT code, r²SCAN single point with density of states (8 atoms, 8×8×8 k-mesh, 15×15×15 k-mesh for the density of states): 32 s on 16 vCPUs (Intel Xeon)."]}}